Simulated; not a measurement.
{"series": "Loss of a proton from Ga(III) with n × pyrazole, at a net charge of +3", "what_changes": "the number of ligands, n", "about": "These values are gathered from the members' own records, and the series may have further members that aren't given here. A pair of members is compared in the methods that have both. The methods disagree on it if two put it in opposite orders, each by more than any stated margin, and it's otherwise too close to tell if one is within that margin. Signs are counted likewise. A percentage is null where the mean size is within the margin. Agreement between methods doesn't show that they're right.", "quantities": [{"quantity": "pKa, with 12 outer waters", "methods_and_checks": ["Single points in def2-TZVPD and SMD water, with any CCSD(T) in a local approximation (DLPNO) and near its basis limit, on B3LYP-D4's structures and vibrations of the lowest forms that a learned potential proposed, at 25 °C. Any CCSD(T) has ωB97M-V's outer waters. All methods share their arrangements, which scatter by about 6 kJ/mol a solute, so small differences between members may be chance. Against 183 pKa values of complexes and oxoacids that were measured, or follow from measured constants, ωB97M-V's values with 12 outer waters were 1.6 powers of ten off on average (26% of their mean size), with a mean error of −0.3. The other methods' average misses were: PBE0-D3(BJ) 2.2, r²SCAN-D4 2.6, CCSD(T) 2.1 (on 81). Between like-charged cases that differ only in the ion or the ligand, the 1548 changes were off by 55% of their measured mean size, and 90% of the 1221 of a power of ten or more had the right sign. Within one oxidation state, the 563 changes were off by 80% of their measured mean size, and 85% of the 362 of a power of ten or more had the right sign. The check of ωB97M-V, whose marks were 2 powers of ten, 50% and 85%, was missed. "], "members": [{"member": "n = 1", "note": "[Ga(C₃H₄N₂)(H₂O)₅]³⁺ ⇌ [Ga(C₃H₄N₂)(OH)(H₂O)₄]²⁺ + H⁺.", "ωB97M-V": 2.5, "PBE0-D3(BJ)": 1.2, "r²SCAN-D4": 0.2, "CCSD(T)": 1.8}, {"member": "n = 2", "note": "[Ga(C₃H₄N₂)₂(H₂O)₄]³⁺ ⇌ [Ga(C₃H₄N₂)₂(OH)(H₂O)₃]²⁺ + H⁺.", "ωB97M-V": 4.1, "PBE0-D3(BJ)": 2.7, "r²SCAN-D4": 2.1}], "agreement": {"margin": 0.5, "all methods": {"on_each_member's_sign": {"agree": 1, "disagree": 0, "too_close_to_tell": 1}, "on_each_pair's_order": {"agree": 1, "disagree": 0}}, "PBE0-D3(BJ) against ωB97M-V": {"on_each_member's_sign": {"agree": 2, "disagree": 0}, "on_each_pair's_order": {"agree": 1, "disagree": 0}, "mean_difference": -1.35, "mean_absolute_difference_as_percent_of_the_mean_size": 40.9, "mean_absolute_difference_in_changes_between_members_as_percent_of_their_mean_size": 6.2}, "r²SCAN-D4 against ωB97M-V": {"on_each_member's_sign": {"agree": 1, "disagree": 0, "too_close_to_tell": 1}, "on_each_pair's_order": {"agree": 1, "disagree": 0}, "mean_difference": -2.15, "mean_absolute_difference_as_percent_of_the_mean_size": 65.2, "mean_absolute_difference_in_changes_between_members_as_percent_of_their_mean_size": 18.8}}}, {"quantity": "pKa, with no outer waters", "methods_and_checks": ["Single points in def2-TZVPD and SMD water, with any CCSD(T) in a local approximation (DLPNO) and near its basis limit, on B3LYP-D4's structures and vibrations of the lowest forms that a learned potential proposed, at 25 °C. Each species' form was chosen by ωB97M-V, allowing for outer waters, and so needn't be its lowest without them, or in another method. Against 184 pKa values of complexes and oxoacids that were measured, or follow from measured constants, ωB97M-V's values with no outer waters were 3.7 powers of ten off on average (61% of their mean size), with a mean error of −1.6. The other methods' average misses were: PBE0-D3(BJ) 3.7, r²SCAN-D4 3.6, LC-ωPBE-D3(BJ) 3.8, CCSD(T) 4.3 (on 98). Between like-charged cases that differ only in the ion or the ligand, the 1583 changes were off by 91% of their measured mean size, and 87% of the 1256 of a power of ten or more had the right sign. Within one oxidation state, the 564 changes were off by 118% of their measured mean size, and 85% of the 363 of a power of ten or more had the right sign. The check of ωB97M-V, whose marks were 2 powers of ten, 50% and 85%, was missed. "], "members": [{"member": "n = 1", "note": "[Ga(C₃H₄N₂)(H₂O)₅]³⁺ ⇌ [Ga(C₃H₄N₂)(OH)(H₂O)₄]²⁺ + H⁺.", "ωB97M-V": -4.5, "PBE0-D3(BJ)": -1.9, "r²SCAN-D4": -3.2, "LC-ωPBE-D3(BJ)": -1.5, "CCSD(T)": -3.6}, {"member": "n = 2", "note": "[Ga(C₃H₄N₂)₂(H₂O)₄]³⁺ ⇌ [Ga(C₃H₄N₂)₂(OH)(H₂O)₃]²⁺ + H⁺.", "ωB97M-V": -3.6, "PBE0-D3(BJ)": -0.9, "r²SCAN-D4": -2.3, "LC-ωPBE-D3(BJ)": -0.5}], "agreement": {"margin": 0.5, "all methods": {"on_each_member's_sign": {"agree": 1, "disagree": 0, "too_close_to_tell": 1}, "on_each_pair's_order": {"agree": 1, "disagree": 0}}, "PBE0-D3(BJ) against ωB97M-V": {"on_each_member's_sign": {"agree": 2, "disagree": 0}, "on_each_pair's_order": {"agree": 1, "disagree": 0}, "mean_difference": 2.65, "mean_absolute_difference_as_percent_of_the_mean_size": 65.4, "mean_absolute_difference_in_changes_between_members_as_percent_of_their_mean_size": 11.1}, "r²SCAN-D4 against ωB97M-V": {"on_each_member's_sign": {"agree": 2, "disagree": 0}, "on_each_pair's_order": {"agree": 1, "disagree": 0}, "mean_difference": 1.3, "mean_absolute_difference_as_percent_of_the_mean_size": 32.1, "mean_absolute_difference_in_changes_between_members_as_percent_of_their_mean_size": 0.0}, "LC-ωPBE-D3(BJ) against ωB97M-V": {"on_each_member's_sign": {"agree": 1, "disagree": 0, "too_close_to_tell": 1}, "on_each_pair's_order": {"agree": 1, "disagree": 0}, "mean_difference": 3.05, "mean_absolute_difference_as_percent_of_the_mean_size": 75.3, "mean_absolute_difference_in_changes_between_members_as_percent_of_their_mean_size": 11.1}}}]}